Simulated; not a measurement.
{"property": "core-level binding energies and their shifts (XPS)", "surface": "bare monoclinic ZrO₂(-111)", "species": "NH3 (ammonia), adsorbed whole. Its N is bonded to 1 Zr of the surface. It donates 1 hydrogen bond.", "structure_from": "r²SCAN+rVV10 in our DFT code relaxed it, after a search with a learned potential. It's the lowest structure found in which the adsorbate stays whole, and its reactions, which may lead lower, weren't searched for. In that functional it lies at -1.32 eV from the clean slab and the free adsorbate.", "series": ["Core levels after adsorption of the hydrides of C, N, O and F on bare monoclinic ZrO₂(-111), changing the element", "Core levels after adsorption of the hydrides of group 15 on bare monoclinic ZrO₂(-111), changing the element", "Core levels after adsorption of ammonia and the methylamines on bare monoclinic ZrO₂(-111), changing the number of methyl groups", "Core levels after adsorption of ammonia and the primary amines, RNH2, on bare monoclinic ZrO₂(-111), changing the group R", "Core levels after adsorption of NHx on bare monoclinic ZrO₂(-111), changing the number of H", "Core levels after adsorption of NH3 on bare oxides, changing the oxide", "Core levels after adsorption of NH3 on monoclinic ZrO₂(-111), changing how the surface is ended"], "slab": "The slab was cut from the bulk crystal, with 3 trilayers, of which the lowest is held. Its back is bare and relaxed. Here its cell has 72 O, 36 Zr, N and 3 H in all, on 1.33 nm², which makes 0.75 of the added species per nm².", "definition": "A binding energy is the energy that takes one electron out of that atom's core shell, with the other electrons relaxed and the nuclei held, as in the main line of an X-ray photoelectron spectrum (XPS). It counts from the clean face's vacuum level, with the substrate's own lines held where they are on the clean face, as spectra are aligned in practice. A measured spectrum counts from the sample's Fermi level, and so lies several eV lower, so it's the distances between the lines here, the substrate's included, that compare with one. A shift is this line less the other, so that a positive one is a higher binding energy. Its initial-state part is the change in the depth of the shell's Kohn–Sham level without a hole, and its final-state part is the rest, which is negative where the hole is better screened. Satellites, multiplets and vibrations are left out.", "method": "Plane-wave PAW DFT in VASP 6.6.1, in r²SCAN, HSE06 and PBEsol, all on that one structure, with a cutoff of 450 eV, real-space projectors, Gaussian smearing of 0.05 eV, the Γ point, and the Coulomb kernel cut off across the vacuum. The PAW files are O, Zr_sv, N_GW and H. Each energy is the difference of two self-consistent total energies, with and without the hole (ΔSCF). The hole is spherical and has no spin, and the rest of the core is frozen. The runs have no spin. The electron leaves the slab. Our own classical correction turns the thin slab, with a hole in every cell, into a thick solid with one hole. It treats the hole as a charge in a layered dielectric (after Komsa and Pasquarello, Phys. Rev. Lett. 110, 095505, 2013), whose permittivity is the slab's own answer to a field in r²SCAN. With a hole the bands' fillings are held, with few or no empty bands, so VASP's warnings of too few bands and of their order are expected. The energy is minimised until a step gains under 3 meV, or for at most 16 steps (twice, if those still gain over 30), in PBEsol from the ground state's orbitals, and then in each other functional from the last one's. That aims at the state which grows out of the ground state, though where the hole pulls an empty level down, electrons can drift into it. Charges are Bader's, from critic2, and count the hole's own. They're only a rough guide to a shift, since a hole makes its atom's basin swell, and the border between two atoms of one element moves easily. So a species' gain of Bader electrons overstates what the hole draws from the slab, most of all where its atom is bonded to the surface. A bond here is a distance within about 0.4 Å of the sum of two covalent radii.", "scale": "The calculation gives only differences, so each functional is made to match one measured line of each element, which no shift depends on: N 1s at 405.52 eV in NH3 gas (as given by Jana and Herbert, 2023); Zr 3d5/2 at 178.8 eV from the Fermi level in zirconium (as given by the X-Ray Data Booklet), with HSE06 made to match r²SCAN on ZrCl4 gas instead; O 1s at 539.9 eV in H2O gas (as given by Ozaki et al., 2016). ", "known_errors": "Our lab check was on OH, water and small molecules on oxides, half of them on TiO₂. r²SCAN missed 14 measured shifts between two lines of one element in one sample by 0.30 eV on average, or 11% of their mean size (HSE06 by 0.31 eV and PBEsol by 0.29 eV), and by 1.1 at most, and had the right sign in 14 of the 14 of 0.2 eV or more. It missed 4 distances between lines of unlike elements by 0.34 eV on average, or 0.16% (HSE06 by 0.26 eV and PBEsol by 0.53 eV), and by 0.5 at most. That met our own marks. It had no case like this one, with such a species on this sort of substrate, so these values' errors may be larger. A transition metal's own line in a compound is less sure: r²SCAN missed 6 measured shifts of Ti, Cr, Fe and Co between gases by 0.45 eV on average, or 18% (HSE06 by 0.30 eV). The scale of Zr is set in a metallic crystal, and carries over to other materials less well. On such scales r²SCAN's binding energies of gases were off from measurements by -0.1 to +0.1 eV for Sn, -1.2 to -0.3 eV for Ti, -1.1 to -0.3 eV for Cr, +0.3 to +0.4 eV for Fe and +0.2 to +0.9 eV for Co (at most 0.3%), and no other element was tested. A distance between such a line and another element's has that error too, and shifts between like compounds should be surer. On the molecules by which we chose the PAW files, r²SCAN's shifts differed on average from those of all-electron PySCF, whose whole core relaxes, by 0.04 eV for N (1%; 8 molecules; 0.02 eV in the final-state part alone), 0.05 eV for Zr (2%; 4 molecules; 0.05 eV in the final-state part alone) and 0.03 eV for O (2%; 8 molecules; 0.05 eV in the final-state part alone). In tests on a few insulators and semiconductors, a line moved by 0.03 eV on average and 0.16 at most with the holes twice as far apart, at the same coverage (21 holes, in PBEsol); by 0.03 eV on average and 0.10 at most with a thicker slab (9 holes, in PBEsol); by 0.01 eV on average and 0.08 at most with a finer k-mesh (15 holes, in PBEsol); by 0.03 eV on average and 0.13 at most with a cutoff of 600 eV and exact projectors (9 holes, in r²SCAN). Between our thin slabs of one compound, the distance of the substrate's own lines from each other varies by up to about 0.4 eV (0.7 in SrTiO₃). No shift of a surface species from a free molecule was checked against measurements, and such a one also has the error of the face's vacuum level. The lines are for this coverage, and include the field of the species in the other cells. In three PBEsol tests outside metals, a quarter of the coverage moved a line by 0.14 to 0.37 eV, or 14 to 27% of the species' change to the vacuum level. A line also depends on its structure: bonds 0.02 Å shorter moved one molecule's Hf 4f by 0.22 eV.", "substrate": {"about": "Its own lines are of a hole on one atom near the clean slab's middle, which is only 4 Å under its outermost atoms, moved by their initial-state shifts to the mean of that element's atoms there.", "binding_energy_eV": {"Zr 3d5/2": {"r²SCAN": 186.73, "HSE06": 186.76, "PBEsol": 186.43}, "O 1s": {"r²SCAN": 535.15, "HSE06": 535.18, "PBEsol": 535.34}}, "standard_deviation_of_those_atoms'_levels_in_r²SCAN_eV": {"Zr": 0.09, "O": 0.29}, "electronic_permittivity_in_the_slab's_middle_in_r²SCAN": 4.9, "change_of_the_vacuum_level_from_the_clean_face's_in_r²SCAN_eV": -0.57}, "lines": [{"line": "N 1s", "atom": "N1", "which_is": "N in NH3, bonded to 3 H, and to Zr of the surface", "atoms_like_it_with_itself": 1, "bond_lengths_ang": {"H": [1.01, 1.01, 1.02], "surface Zr": [2.38]}, "hydrogen_bonds": ["donated to O, 2.20 Å from the H"], "height_over_the_clean_face's_outermost_heavy_atom_ang": 1.2, "binding_energy_eV": {"r²SCAN": 405.48, "HSE06": 405.54, "PBEsol": 405.42}, "shifts": [{"from": "free NH3's N bonded to 3 H", "eV": {"r²SCAN": -0.04, "HSE06": 0.02, "PBEsol": -0.1}, "initial-state_part_in_r²SCAN_eV": 1.86, "final-state_part_in_r²SCAN_eV": -1.9}], "in_r²SCAN": {"bader_charge_without_and_with_the_hole_e": [-1.28, -1.33], "species'_gain_of_bader_electrons_with_the_hole": 0.17, "correction_for_the_hole's_images_already_included_eV": 2.5}}, {"line": "Zr 3d5/2", "atom": "Zr2", "which_is": "surface Zr bonded to 6 O, and to N of the species", "atoms_like_it_with_itself": 1, "bond_lengths_ang": {"O": [2.09, 2.11, 2.13, 2.18, 2.24, 2.31], "species N": [2.38]}, "height_over_the_clean_face's_outermost_heavy_atom_ang": -1.1, "binding_energy_eV": {"r²SCAN": 186.92, "HSE06": 186.96, "PBEsol": 186.59}, "shifts": [{"from": "the substrate's own line", "eV": {"r²SCAN": 0.19, "HSE06": 0.2, "PBEsol": 0.16}, "initial-state_part_in_r²SCAN_eV": 0.12, "final-state_part_in_r²SCAN_eV": 0.07}], "in_r²SCAN": {"bader_charge_without_and_with_the_hole_e": [2.65, 2.69], "correction_for_the_hole's_images_already_included_eV": 2.13}}], "agreement_of_the_functionals": {"shifts_whose_sign_they_agree_on": 1, "shifts_whose_sign_they_disagree_on": 0, "other_shifts_within_0.1_eV_of_zero_in_one_or_more": 1, "their_mean_span": "0.08 eV, or 67% of the shifts' mean size"}, "clean_face's_top_atoms'_binding_energies_in_r²SCAN_eV": ["Zr bonded to 6 O, 1.4 Å deep: 186.75", "Zr bonded to 7 O, 1.4 Å deep: 186.50"], "structure": {"about": "In Å, with z along the outward normal. The atoms with lines are numbered, and the rest of the species and the slab's nearest atoms follow.", "cell_ang": [[11.97, 0.0, 0.0], [-4.981, 11.115, 0.0], [0.0, 0.0, 21.0]], "atoms": ["N1 0.00 0.00 0.00", "Zr2 -0.64 -0.43 -2.25", "H -0.78 0.23 0.61", "H 0.56 0.85 -0.12", "H 0.56 -0.71 0.46", "O -1.84 -2.02 -1.63", "O -0.59 -0.82 -4.33", "O 1.40 0.14 -2.47", "O 0.63 -2.20 -2.08", "O 1.45 2.55 -1.19", "O -2.66 0.02 -3.10", "O -1.29 1.72 -1.71", "Zr 2.60 1.80 -2.65", "Zr -0.03 3.53 -2.11", "Zr -3.71 -1.90 -2.63", "Zr 2.54 -1.67 -2.66", "Zr -2.32 0.08 -5.22", "Zr -0.68 -3.89 -2.10", "Zr -3.13 2.06 -2.63"]}, "run_times": ["the ground state of a slab in VASP, in PBEsol and then r²SCAN and then HSE06, with its answer to a field (112 atoms): 2,598 s on 16 vCPUs (AMD EPYC).", "a core hole of a slab in VASP, in PBEsol and then r²SCAN and then HSE06, 2 runs (112 atoms): 2,262 to 2,456 s each on 16 vCPUs (AMD EPYC)."]}